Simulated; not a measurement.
{"material": "amorphous P₂Zr₂O₉ on GaAs", "family": "amorphous insulators on silicon, germanium and other cubic channels", "design": {"channel": "GaAs", "host": "Zr", "guest": "P", "share": 0.5, "nitrogen": 0}, "what": "one periodic stack of amorphous P₂Zr₂O₉ and GaAs(001), with two interfaces", "formula": "Ga48Zr20As40O102P20", "method": "A stack is periodic, with two abrupt interfaces on GaAs(001), and has no native oxide, interlayer, hydrogen or fixed charge. Both of the channel's faces end in Ga. The insulator has just enough extra anions to take the electrons of the faces' cut bonds. The insulator was melted and quenched between the faces by the learned potential PET-MAD, with every mass set to 25 u, under restraints that keep the channel whole, its back bonds free of anions, the anions apart and the film unpolarised. Then r²SCAN relaxed it for up to about eight steps at one k-point, with the channel's inner planes held, and lined up the two sides by the potentials at their atoms. The insulator's edges are medians over 6 cells of the glass alone, which PET-MAD quenched and r²SCAN relaxed. They are from PBE0 with 1/ε∞ of exact exchange, in one snapshot of PET-MAD's zero-point and 300 K vibrations. The channel's edges are HSE06's at r²SCAN's lattice, with the valence edge raised as spin–orbit coupling raises r²SCAN's. The code is our DFT code, but for the channel's lattice and spin–orbit shift and the glass's ε∞, which are VASP's.", "check_against_measurements": {"summary": "This method failed its check, against internal photoemission from one group on 12 channels and photoemission from seven groups on silicon. Between channels, a change in the insulator's conduction edge over the channel's valence edge was 0.68 eV off (root mean square), where 0.5 was allowed and predicting no change gives 0.70. A change of insulator was 0.69 eV off for electrons, against 0.64, and 0.87 for holes, against 0.92. Without silica, both were about twice as far off as predicting no change. Against internal photoemission, the conduction edges of insulators other than silica lay 0.5 eV too low on silicon, on average, and 0.5 eV too high on germanium. Barriers for holes were 0.7 eV too high on average, and Al₂O₃'s and HfO₂'s on silicon 0.9 to 2.3 eV too high. Nine of the alloy channels weren't compared, SiGe among them. The channel's gap, which the barrier for electrons subtracts, is unchecked, as are the density, the permittivity and the bonds.", "properties": {}}, "caveats": ["The potential feels no long-range field, and it sets where the ions near the interface end up, and so the interface's dipole. Melting eight pairs again in r²SCAN moved their mean barriers by up to 0.7 eV, and the standard errors leave that out.", "A stack has a gap if r²SCAN gives it over 0.3 eV at its one k-point. The others are averaged in, and the mean is unsound if they are the majority.", "By our own rule, a cell is partly crystallised if its cations' strongest Bragg peak is over half a perfect crystal's. Glassy ones have 0.15 to 0.4 of it, and some lie between.", "The hybrid's gaps of these glasses can miss those of real films by about 2 eV either way. Silica's is 9.9 eV against a measured 8.9 (Afanas'ev and Stesmans, 2000)."], "this_stack": {"electron_barrier_ev": 2.03, "hole_barrier_ev": 4.352, "r2scan_gap_at_one_k_point_ev": 1.702}, "mean_of_all_stacks": {"electron_barrier_ev": 2.627, "hole_barrier_ev": 3.757, "percent_with_a_gap": 70.0}, "partly_crystallised": false, "strongest_bragg_peak_of_the_cations": 0.27, "mean_atom_of_the_channel_faces": {"bonds_to_insulator_anions": 2.062, "bonds_to_insulator_cations": 0.0, "bonds_along_the_face": 0.0, "share_with_under_four_bonds": 0.062}, "largest_force_left_ev_angstrom": 0.086, "quench_ps": 13.8, "structure_from_learned_potential": {"lattice_angstrom": [[11.336, 0.0, 0.0], [0.0, 11.336, 0.0], [0.0, 0.0, 32.661]], "sites_fractional": [["Ga", 0.9779, 0.9896, 0.4366], ["Ga", 0.2979, 0.2846, 0.4406], ["Ga", 0.0207, 0.5323, 0.4398], ["Ga", 0.2638, 0.7459, 0.4147], ["Ga", 0.5251, 0.0378, 0.436], ["Ga", 0.7374, 0.2179, 0.4194], ["Ga", 0.5617, 0.4559, 0.4499], ["Ga", 0.7695, 0.794, 0.4349], ["As", 0.1383, 0.3875, 0.3979], ["As", 0.3785, 0.1362, 0.3924], ["As", 0.124, 0.8844, 0.3903], ["As", 0.3984, 0.6059, 0.3901], ["As", 0.6272, 0.3755, 0.3855], ["As", 0.8846, 0.1097, 0.384], ["As", 0.6215, 0.8863, 0.3911], ["As", 0.8777, 0.6366, 0.3947], ["Ga", 0.0079, 0.256, 0.3498], ["Ga", 0.2531, 0.0076, 0.3478], ["Ga", 0.0008, 0.7522, 0.3476], ["Ga", 0.2549, 0.5034, 0.3476], ["Ga", 0.4958, 0.2517, 0.3458], ["Ga", 0.7473, 0.9955, 0.3448], ["Ga", 0.5024, 0.7512, 0.3479], ["Ga", 0.7577, 0.5084, 0.3482], ["As", 0.125, 0.125, 0.3037], ["As", 0.375, 0.375, 0.3037], ["As", 0.125, 0.625, 0.3037], ["As", 0.375, 0.875, 0.3037], ["As", 0.625, 0.125, 0.3037], ["As", 0.875, 0.375, 0.3037], ["As", 0.625, 0.625, 0.3037], ["As", 0.875, 0.875, 0.3037], ["Ga", 0.0, 0.0, 0.2603], ["Ga", 0.25, 0.25, 0.2603], ["Ga", 0.0, 0.5, 0.2603], ["Ga", 0.25, 0.75, 0.2603], ["Ga", 0.5, 0.0, 0.2603], ["Ga", 0.75, 0.25, 0.2603], ["Ga", 0.5, 0.5, 0.2603], ["Ga", 0.75, 0.75, 0.2603], ["As", 0.125, 0.375, 0.2169], ["As", 0.375, 0.125, 0.2169], ["As", 0.125, 0.875, 0.2169], ["As", 0.375, 0.625, 0.2169], ["As", 0.625, 0.375, 0.2169], ["As", 0.875, 0.125, 0.2169], ["As", 0.625, 0.875, 0.2169], ["As", 0.875, 0.625, 0.2169], ["Ga", 0.0, 0.25, 0.1735], ["Ga", 0.25, 0.0, 0.1735], ["Ga", 0.0, 0.75, 0.1735], ["Ga", 0.25, 0.5, 0.1735], ["Ga", 0.5, 0.25, 0.1735], ["Ga", 0.75, 0.0, 0.1735], ["Ga", 0.5, 0.75, 0.1735], ["Ga", 0.75, 0.5, 0.1735], ["As", 0.125, 0.125, 0.1302], ["As", 0.375, 0.375, 0.1302], ["As", 0.125, 0.625, 0.1302], ["As", 0.375, 0.875, 0.1302], ["As", 0.625, 0.125, 0.1302], ["As", 0.875, 0.375, 0.1302], ["As", 0.625, 0.625, 0.1302], ["As", 0.875, 0.875, 0.1302], ["Ga", 0.9995, 0.0058, 0.0845], ["Ga", 0.2477, 0.2465, 0.0872], ["Ga", 0.9979, 0.5031, 0.0859], ["Ga", 0.2435, 0.7554, 0.0868], ["Ga", 0.5011, 0.0052, 0.0869], ["Ga", 0.7536, 0.2443, 0.0854], ["Ga", 0.4978, 0.5052, 0.089], ["Ga", 0.7515, 0.7494, 0.0865], ["As", 0.1147, 0.3672, 0.0447], ["As", 0.3686, 0.121, 0.0449], ["As", 0.1282, 0.8858, 0.0403], ["As", 0.3732, 0.631, 0.0459], ["As", 0.6277, 0.3838, 0.0481], ["As", 0.8844, 0.1323, 0.0368], ["As", 0.642, 0.8882, 0.0439], ["As", 0.8748, 0.6308, 0.0404], ["Ga", 0.9751, 0.2919, 0.9894], ["Ga", 0.254, 0.9961, 0.9893], ["Ga", 0.9859, 0.7783, 0.9989], ["Ga", 0.2562, 0.4839, 0.0092], ["Ga", 0.4748, 0.2824, 0.0132], ["Ga", 0.7849, 0.9865, 0.9935], ["Ga", 0.4861, 0.7861, 0.0112], ["Ga", 0.7575, 0.4864, 0.0006], ["O", 0.3743, 0.9034, 0.7996], ["P", 0.6029, 0.8404, 0.702], ["O", 0.1468, 0.5381, 0.9706], ["O", 0.665, 0.7327, 0.4741], ["Zr", 0.3418, 0.2593, 0.9343], ["O", 0.6637, 0.2999, 0.5898], ["Zr", 0.2896, 0.3319, 0.8282], ["Zr", 0.3364, 0.3361, 0.7214], ["P", 0.8332, 0.3872, 0.4796], ["O", 0.6804, 0.9447, 0.6915], ["O", 0.6968, 0.4905, 0.8518], ["O", 0.936, 0.4772, 0.4848], ["O", 0.4222, 0.3717, 0.4705], ["O", 0.2049, 0.7582, 0.5336], ["P", 0.6211, 0.6576, 0.94], ["O", 0.8146, 0.4516, 0.5713], ["P", 0.3733, 0.5613, 0.625], ["O", 0.7967, 0.043, 0.8188], ["O", 0.252, 0.3518, 0.8905], ["P", 0.5337, 0.2458, 0.5964], ["O", 0.2271, 0.7861, 0.8384], ["O", 0.0547, 0.0995, 0.4693], ["O", 0.0374, 0.2711, 0.9373], ["O", 0.0686, 0.1969, 0.5388], ["Zr", 0.4186, 0.4454, 0.5294], ["O", 0.0699, 0.533, 0.8983], ["Zr", 0.884, 0.7901, 0.9065], ["Zr", 0.049, 0.354, 0.8863], ["Zr", 0.1071, 0.4659, 0.6518], ["O", 0.0232, 0.7019, 0.9443], ["O", 0.5137, 0.0802, 0.7904], ["O", 0.9518, 0.1525, 0.781], ["P", 0.1384, 0.136, 0.5041], ["O", 0.8594, 0.9754, 0.7498], ["Zr", 0.8592, 0.9724, 0.686], ["P", 0.499, 0.9908, 0.6059], ["O", 0.8062, 0.9373, 0.8832], ["O", 0.1075, 0.9747, 0.823], ["O", 0.5174, 0.2415, 0.9602], ["O", 0.6415, 0.6719, 0.5475], ["O", 0.6428, 0.5432, 0.9634], ["O", 0.6516, 0.602, 0.7805], ["O", 0.3685, 0.4769, 0.5879], ["P", 0.3474, 0.7773, 0.8132], ["O", 0.4379, 0.6723, 0.6089], ["O", 0.5654, 0.1117, 0.5939], ["Zr", 0.6212, 0.1685, 0.9186], ["O", 0.8994, 0.1476, 0.6844], ["O", 0.0284, 0.5985, 0.6807], ["O", 0.025, 0.8102, 0.8647], ["O", 0.5933, 0.4541, 0.5458], ["O", 0.4525, 0.2763, 0.5614], ["P", 0.7637, 0.9094, 0.5914], ["P", 0.6862, 0.4347, 0.5781], ["O", 0.2603, 0.1338, 0.9584], ["O", 0.8056, 0.6984, 0.8642], ["O", 0.4555, 0.3193, 0.809], ["O", 0.2053, 0.0276, 0.5197], ["O", 0.2298, 0.289, 0.7676], ["P", 0.1227, 0.6095, 0.9321], ["O", 0.1198, 0.6423, 0.4686], ["O", 0.5148, 0.5795, 0.4899], ["O", 0.2269, 0.2305, 0.4883], ["P", 0.7211, 0.9644, 0.8484], ["O", 0.755, 0.3154, 0.671], ["O", 0.4248, 0.9864, 0.476], ["O", 0.4492, 0.5075, 0.6601], ["O", 0.2262, 0.3568, 0.6775], ["O", 0.967, 0.8414, 0.6941], ["O", 0.8917, 0.8811, 0.968], ["Zr", 0.6516, 0.6629, 0.8414], ["O", 0.7095, 0.3013, 0.815], ["O", 0.2606, 0.5135, 0.8135], ["O", 0.0546, 0.7868, 0.7869], ["O", 0.706, 0.063, 0.9533], ["O", 0.4331, 0.1805, 0.7261], ["O", 0.249, 0.5845, 0.6397], ["P", 0.2221, 0.6732, 0.4984], ["O", 0.2261, 0.0455, 0.7482], ["O", 0.6088, 0.9016, 0.5992], ["O", 0.542, 0.3666, 0.7276], ["O", 0.9722, 0.3549, 0.6746], ["P", 0.2591, 0.5714, 0.7713], ["O", 0.3563, 0.3768, 0.984], ["O", 0.6808, 0.7684, 0.7341], ["O", 0.6868, 0.5597, 0.7049], ["O", 0.7129, 0.4495, 0.4773], ["O", 0.5759, 0.6377, 0.8965], ["O", 0.4118, 0.9645, 0.5719], ["P", 0.7167, 0.6349, 0.7418], ["O", 0.1989, 0.9069, 0.9433], ["Zr", 0.5778, 0.2458, 0.7742], ["Zr", 0.3344, 0.822, 0.9278], ["P", 0.7504, 0.3683, 0.8533], ["P", 0.5781, 0.6963, 0.5066], ["O", 0.8541, 0.3871, 0.9749], ["P", 0.8366, 0.0867, 0.7741], ["Zr", 0.135, 0.1331, 0.7919], ["O", 0.6347, 0.1433, 0.4522], ["O", 0.6642, 0.8584, 0.8286], ["Zr", 0.6047, 0.4172, 0.6755], ["O", 0.8436, 0.3004, 0.5152], ["O", 0.3018, 0.7573, 0.4701], ["O", 0.7042, 0.3006, 0.8915], ["O", 0.2831, 0.5577, 0.511], ["O", 0.4459, 0.7155, 0.8345], ["O", 0.3885, 0.8915, 0.9841], ["O", 0.6251, 0.0486, 0.8656], ["Zr", 0.3964, 0.0213, 0.7449], ["O", 0.736, 0.1561, 0.7554], ["O", 0.8146, 0.9883, 0.6247], ["Zr", 0.9559, 0.3164, 0.5656], ["O", 0.4503, 0.176, 0.8907], ["O", 0.4823, 0.7829, 0.5179], ["O", 0.8822, 0.882, 0.4582], ["O", 0.4052, 0.9175, 0.8847], ["O", 0.7785, 0.7799, 0.6063], ["O", 0.5851, 0.7562, 0.6668], ["O", 0.1074, 0.2729, 0.8354], ["O", 0.2906, 0.1388, 0.8282], ["Zr", 0.432, 0.0487, 0.8468], ["Zr", 0.3417, 0.9036, 0.5173], ["O", 0.4896, 0.8754, 0.7231], ["O", 0.8554, 0.3205, 0.4396], ["O", 0.5043, 0.2854, 0.6393], ["O", 0.3114, 0.7045, 0.7739], ["O", 0.2363, 0.6691, 0.9183], ["O", 0.6516, 0.5142, 0.616], ["O", 0.885, 0.3723, 0.8584], ["O", 0.1375, 0.5869, 0.7537], ["O", 0.7834, 0.9409, 0.5488], ["P", 0.88, 0.2657, 0.6621], ["Zr", 0.6166, 0.7003, 0.6081], ["O", 0.3429, 0.5086, 0.7424], ["Zr", 0.007, 0.6992, 0.7275], ["O", 0.4544, 0.9931, 0.648], ["O", 0.8496, 0.6401, 0.7488], ["O", 0.5125, 0.7244, 0.9582], ["P", 0.0949, 0.8414, 0.8266], ["O", 0.0613, 0.4222, 0.5945], ["O", 0.7327, 0.7329, 0.9411], ["O", 0.8911, 0.2394, 0.6155]]}, "structure_after_r2scan": {"lattice_angstrom": [[11.336, 0.0, 0.0], [0.0, 11.336, 0.0], [0.0, 0.0, 32.661]], "sites_fractional": [["Ga", 0.9768, 0.982, 0.4363], ["Ga", 0.2964, 0.2743, 0.44], ["Ga", 0.0174, 0.5235, 0.4409], ["Ga", 0.2674, 0.7416, 0.4121], ["Ga", 0.5257, 0.0304, 0.4342], ["Ga", 0.7379, 0.2082, 0.4177], ["Ga", 0.568, 0.4313, 0.4516], ["Ga", 0.7723, 0.7833, 0.4343], ["As", 0.1391, 0.3838, 0.3988], ["As", 0.3781, 0.1309, 0.3915], ["As", 0.1252, 0.8805, 0.3908], ["As", 0.4015, 0.6016, 0.3899], ["As", 0.6297, 0.3695, 0.3852], ["As", 0.887, 0.1029, 0.3832], ["As", 0.6234, 0.8784, 0.3914], ["As", 0.8805, 0.6305, 0.3945], ["Ga", 0.0077, 0.2549, 0.35], ["Ga", 0.2519, 0.005, 0.3472], ["Ga", 0.0006, 0.7502, 0.3473], ["Ga", 0.2538, 0.5024, 0.3478], ["Ga", 0.4943, 0.2496, 0.3455], ["Ga", 0.7449, 0.9919, 0.3447], ["Ga", 0.5009, 0.7491, 0.3474], ["Ga", 0.7577, 0.5072, 0.348], ["As", 0.125, 0.125, 0.3037], ["As", 0.375, 0.375, 0.3037], ["As", 0.125, 0.625, 0.3037], ["As", 0.375, 0.875, 0.3037], ["As", 0.625, 0.125, 0.3037], ["As", 0.875, 0.375, 0.3037], ["As", 0.625, 0.625, 0.3037], ["As", 0.875, 0.875, 0.3037], ["Ga", 0.0, 0.0, 0.2603], ["Ga", 0.25, 0.25, 0.2603], ["Ga", 0.0, 0.5, 0.2603], ["Ga", 0.25, 0.75, 0.2603], ["Ga", 0.5, 0.0, 0.2603], ["Ga", 0.75, 0.25, 0.2603], ["Ga", 0.5, 0.5, 0.2603], ["Ga", 0.75, 0.75, 0.2603], ["As", 0.125, 0.375, 0.2169], ["As", 0.375, 0.125, 0.2169], ["As", 0.125, 0.875, 0.2169], ["As", 0.375, 0.625, 0.2169], ["As", 0.625, 0.375, 0.2169], ["As", 0.875, 0.125, 0.2169], ["As", 0.625, 0.875, 0.2169], ["As", 0.875, 0.625, 0.2169], ["Ga", 0.0, 0.25, 0.1735], ["Ga", 0.25, 0.0, 0.1735], ["Ga", 0.0, 0.75, 0.1735], ["Ga", 0.25, 0.5, 0.1735], ["Ga", 0.5, 0.25, 0.1735], ["Ga", 0.75, 0.0, 0.1735], ["Ga", 0.5, 0.75, 0.1735], ["Ga", 0.75, 0.5, 0.1735], ["As", 0.125, 0.125, 0.1302], ["As", 0.375, 0.375, 0.1302], ["As", 0.125, 0.625, 0.1302], ["As", 0.375, 0.875, 0.1302], ["As", 0.625, 0.125, 0.1302], ["As", 0.875, 0.375, 0.1302], ["As", 0.625, 0.625, 0.1302], ["As", 0.875, 0.875, 0.1302], ["Ga", 0.9978, 0.0054, 0.085], ["Ga", 0.2488, 0.2447, 0.0878], ["Ga", 0.9981, 0.5012, 0.0862], ["Ga", 0.2444, 0.7528, 0.0872], ["Ga", 0.5006, 0.0046, 0.0871], ["Ga", 0.7531, 0.243, 0.0856], ["Ga", 0.4981, 0.5037, 0.0887], ["Ga", 0.7514, 0.748, 0.0871], ["As", 0.1102, 0.3592, 0.0456], ["As", 0.3649, 0.116, 0.0448], ["As", 0.1234, 0.8797, 0.0412], ["As", 0.3687, 0.6248, 0.0449], ["As", 0.6237, 0.3774, 0.0475], ["As", 0.8796, 0.1268, 0.0363], ["As", 0.6378, 0.8829, 0.0443], ["As", 0.8718, 0.6257, 0.0409], ["Ga", 0.969, 0.2865, 0.9901], ["Ga", 0.2456, 0.9867, 0.9905], ["Ga", 0.9821, 0.7703, 0.9996], ["Ga", 0.2506, 0.4747, 0.0095], ["Ga", 0.4701, 0.2756, 0.0124], ["Ga", 0.7799, 0.9737, 0.9944], ["Ga", 0.4801, 0.7823, 0.012], ["Ga", 0.754, 0.4821, 0.0015], ["O", 0.3637, 0.8751, 0.7993], ["P", 0.5778, 0.8058, 0.7003], ["O", 0.1348, 0.5201, 0.9712], ["O", 0.6738, 0.7032, 0.4719], ["Zr", 0.3309, 0.2471, 0.9346], ["O", 0.668, 0.2737, 0.585], ["Zr", 0.2738, 0.3084, 0.8275], ["Zr", 0.3242, 0.3086, 0.722], ["P", 0.8367, 0.3672, 0.4796], ["O", 0.6759, 0.8933, 0.693], ["O", 0.6771, 0.4618, 0.8562], ["O", 0.9295, 0.466, 0.4851], ["O", 0.4234, 0.3545, 0.4709], ["O", 0.2117, 0.7417, 0.5352], ["P", 0.6107, 0.6505, 0.9411], ["O", 0.8142, 0.4275, 0.568], ["P", 0.3647, 0.5241, 0.6216], ["O", 0.7693, 0.0229, 0.8171], ["O", 0.2397, 0.333, 0.889], ["P", 0.5378, 0.219, 0.5913], ["O", 0.215, 0.7572, 0.8373], ["O", 0.0511, 0.0924, 0.4699], ["O", 0.0268, 0.2592, 0.9371], ["O", 0.0781, 0.177, 0.5409], ["Zr", 0.4153, 0.4286, 0.5284], ["O", 0.0586, 0.5155, 0.8989], ["Zr", 0.8742, 0.7731, 0.908], ["Zr", 0.0361, 0.3373, 0.8859], ["Zr", 0.0998, 0.4444, 0.652], ["O", 0.0124, 0.685, 0.945], ["O", 0.4998, 0.0556, 0.7911], ["O", 0.9353, 0.1239, 0.7816], ["P", 0.1409, 0.1212, 0.5034], ["O", 0.8419, 0.9483, 0.7497], ["Zr", 0.8496, 0.9457, 0.6857], ["P", 0.4988, 0.9678, 0.6023], ["O", 0.7995, 0.9173, 0.8811], ["O", 0.097, 0.9466, 0.8224], ["O", 0.5072, 0.2271, 0.9592], ["O", 0.6407, 0.6586, 0.5464], ["O", 0.6354, 0.5383, 0.9652], ["O", 0.6669, 0.5648, 0.783], ["O", 0.3464, 0.4339, 0.5869], ["P", 0.3358, 0.7488, 0.8126], ["O", 0.4343, 0.6271, 0.6014], ["O", 0.5696, 0.0849, 0.5884], ["Zr", 0.6069, 0.1426, 0.9191], ["O", 0.8933, 0.1202, 0.6841], ["O", 0.0148, 0.5786, 0.6786], ["O", 0.0137, 0.7829, 0.8641], ["O", 0.5852, 0.4426, 0.5503], ["O", 0.4576, 0.2516, 0.5567], ["P", 0.7572, 0.8793, 0.5921], ["P", 0.6875, 0.4112, 0.5776], ["O", 0.2486, 0.1229, 0.9587], ["O", 0.7953, 0.6718, 0.8676], ["O", 0.4382, 0.296, 0.8063], ["O", 0.2067, 0.0095, 0.5162], ["O", 0.2133, 0.2637, 0.7671], ["P", 0.1109, 0.5921, 0.9329], ["O", 0.1075, 0.6277, 0.4744], ["O", 0.5196, 0.5579, 0.4898], ["O", 0.2278, 0.2175, 0.4881], ["P", 0.7068, 0.9385, 0.8483], ["O", 0.7495, 0.2862, 0.6699], ["O", 0.4232, 0.9709, 0.4724], ["O", 0.4444, 0.474, 0.6564], ["O", 0.2178, 0.3331, 0.6775], ["O", 0.9711, 0.8279, 0.6925], ["O", 0.887, 0.8695, 0.968], ["Zr", 0.645, 0.6361, 0.8429], ["O", 0.6931, 0.2788, 0.8153], ["O", 0.2412, 0.4885, 0.8112], ["O", 0.0433, 0.7585, 0.7863], ["O", 0.6955, 0.0428, 0.9538], ["O", 0.4189, 0.1527, 0.7267], ["O", 0.2457, 0.5582, 0.6391], ["P", 0.218, 0.6587, 0.4991], ["O", 0.2094, 0.0216, 0.7483], ["O", 0.6038, 0.8733, 0.5968], ["O", 0.5298, 0.3355, 0.7256], ["O", 0.9662, 0.3287, 0.6751], ["P", 0.2462, 0.5464, 0.7691], ["O", 0.3496, 0.3676, 0.9832], ["O", 0.6185, 0.7225, 0.737], ["O", 0.6755, 0.5265, 0.7056], ["O", 0.7094, 0.4133, 0.4826], ["O", 0.566, 0.6264, 0.8978], ["O", 0.4108, 0.941, 0.5689], ["P", 0.7, 0.6089, 0.7411], ["O", 0.1876, 0.8911, 0.9454], ["Zr", 0.564, 0.2199, 0.7737], ["Zr", 0.322, 0.8048, 0.9305], ["P", 0.7367, 0.3421, 0.854], ["P", 0.5823, 0.6771, 0.504], ["O", 0.8547, 0.3884, 0.975], ["P", 0.8194, 0.061, 0.7734], ["Zr", 0.1193, 0.1082, 0.7924], ["O", 0.6321, 0.1388, 0.4511], ["O", 0.6549, 0.8293, 0.829], ["Zr", 0.5975, 0.3851, 0.674], ["O", 0.8607, 0.2737, 0.5125], ["O", 0.2906, 0.7433, 0.4689], ["O", 0.6985, 0.267, 0.8914], ["O", 0.2844, 0.5435, 0.5095], ["O", 0.4336, 0.6848, 0.8331], ["O", 0.3811, 0.8856, 0.9845], ["O", 0.6081, 0.0163, 0.8671], ["Zr", 0.3793, 0.9952, 0.7462], ["O", 0.7231, 0.1336, 0.7533], ["O", 0.8003, 0.9639, 0.6253], ["Zr", 0.9577, 0.2908, 0.5654], ["O", 0.4351, 0.153, 0.8909], ["O", 0.487, 0.7667, 0.5116], ["O", 0.8802, 0.8757, 0.4581], ["O", 0.3856, 0.893, 0.884], ["O", 0.7705, 0.7523, 0.6098], ["O", 0.5602, 0.724, 0.6643], ["O", 0.0938, 0.2492, 0.8351], ["O", 0.2765, 0.1147, 0.8271], ["Zr", 0.4165, 0.0252, 0.8479], ["Zr", 0.3426, 0.8857, 0.5135], ["O", 0.4657, 0.86, 0.7168], ["O", 0.8568, 0.3129, 0.4375], ["O", 0.5089, 0.256, 0.6346], ["O", 0.2987, 0.6788, 0.7725], ["O", 0.2247, 0.6525, 0.9196], ["O", 0.6615, 0.4855, 0.6178], ["O", 0.8713, 0.352, 0.8572], ["O", 0.1275, 0.5624, 0.7492], ["O", 0.7859, 0.9049, 0.5498], ["P", 0.8756, 0.2389, 0.6616], ["Zr", 0.6112, 0.6674, 0.6068], ["O", 0.3335, 0.4824, 0.7418], ["Zr", 0.998, 0.6816, 0.7249], ["O", 0.4562, 0.9764, 0.6443], ["O", 0.8281, 0.6499, 0.74], ["O", 0.5017, 0.7169, 0.9589], ["P", 0.0835, 0.8134, 0.8261], ["O", 0.0564, 0.4006, 0.5953], ["O", 0.7197, 0.7298, 0.9418], ["O", 0.8898, 0.2133, 0.6152]]}, "definitions": "The barrier for holes is the channel's valence edge less the insulator's, and that for electrons is the insulator's conduction edge less the channel's. By our own rule, the glass's valence edge passes over one filled level for every 20 anions, which in oxides usually puts it 0.2 to 0.7 eV under the highest, and with nitrogen can put it further. Its conduction edge passes over up to as many empty levels that are spread over fewer than ten atoms.", "run_times": ["r²SCAN and HSE06 on the channel's crystal in our DFT code (8 atoms): 46 s on 16 vCPUs (Intel Xeon).", "melt, quench and vibrations of the glass with PET-MAD, 6 runs (104 atoms): 822 to 900 s each on 4 vCPUs (Intel Xeon).", "r²SCAN relaxation of the glass in our DFT code, 6 runs (104 atoms): 122 to 902 s each on 16 vCPUs (AMD EPYC, Intel Xeon).", "levels of the glass in our DFT code, once with HSE06 and twice with dielectric-dependent PBE0, 6 runs (104 atoms): 188 to 591 s each on 16 vCPUs (AMD EPYC, Intel Xeon).", "melt and quench of the insulator on the channel with PET-MAD, 10 runs (230 atoms): 764 to 1,260 s each on 16 vCPUs (AMD EPYC).", "r²SCAN relaxation of the stack in our DFT code, 10 runs (230 atoms): 311 to 726 s each on 16 vCPUs (AMD EPYC, Intel Xeon)."]}